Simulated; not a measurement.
{"formula": "Ca2HoTaO6", "space_group": "P2_1/c", "property": "electronic permittivity and Born charges", "method": {"name": "HSE06 perturbation theory, with the ions held, on the structure from r²SCAN", "program": "our DFT code", "known_error": "In our tests of HSE06 on 19 crystals without moments, the electronic permittivity was typically 2% from the measured one, and at worst 35% too low, but no tested crystal had 4f in the core."}, "notes": ["The indices and the reflectance, at normal incidence, hold well below the gap and above the vibrations, and the polarisability is by Clausius and Mossotti's relation. A single permittivity is a mean over directions, and the single index and the reflectance follow from the mean electronic permittivity. The principal indices are listed lowest first, and the birefringence is their spread.", "Tensors have x along a and y in the plane of a and b, and a Born tensor is that of the atom at its site's listed position, with a row for each direction of the field. An element's sites are numbered in the structure's order.", "The structure's stability wasn't tested in HSE06.", "The values leave out spin–orbit coupling.", "The remaining notes are on the crystal's structure and ground state.", "Ho is calculated as trivalent, with its 4f electrons held in the core, so their moment and levels are left out. Its PAW file is pslibrary's, regenerated with an added f projector that was set by agreement with VASP.", "The gap in r²SCAN is usually too narrow, but the 4f levels that are left out, above all Pr's and Tb's, can really lie inside a wide gap, and make the real one narrower still.", "The ground state's values with spin–orbit coupling are our DFT code's without it, plus the changes that VASP finds in r²SCAN, since our DFT code can't add it with our PAW files that hold 4f electrons in the core."], "caution": "Some of these results are doubtful; see the notes after them.", "values": {"electronic_permittivity": 3.85, "refractive_index": 1.96, "principal_refractive_indices": [1.951, 1.968, 1.972], "birefringence": 0.021, "reflectance_below_the_gap": 0.106, "electronic_polarisability_Å3_per_formula_unit": 15.1, "electronic_permittivity_tensor": [[3.86, 0, -0.02], [0, 3.89, 0], [-0.02, 0, 3.81]], "born_charges_e": [{"site": "Ca", "mean": 2.4, "tensor": [[2.45, -0.11, -0.08], [-0.17, 2.41, 0.05], [0.03, 0.12, 2.34]]}, {"site": "Ho", "mean": 4.31, "tensor": [[4.25, -0.37, 0.51], [0.23, 4.44, 0.1], [-0.38, 0.26, 4.24]]}, {"site": "Ta", "mean": 6.5, "tensor": [[6.54, -0.33, -0.46], [0.1, 6.54, -0.09], [0.2, -0.19, 6.42]]}, {"site": "O1", "mean": -2.59, "tensor": [[-2.03, -0.02, -0.36], [-0.11, -1.75, 0.18], [-0.35, 0.18, -4.01]]}, {"site": "O2", "mean": -2.61, "tensor": [[-3.17, 1.13, 0.22], [1.14, -2.83, -0.07], [0.23, -0.06, -1.81]]}, {"site": "O3", "mean": -2.61, "tensor": [[-2.64, -1.09, 0.18], [-1.12, -3.32, 0.37], [0.18, 0.37, -1.85]]}]}, "structure": {"cell": {"a": 5.575, "b": 5.8, "c": 9.77, "beta": 124.72}, "sites": [["Ca", "4e", 0.2617, 0.0538, 0.7469], ["Ho", "2a", 0, 0, 0], ["Ta", "2d", 0.5, 0, 0.5], ["O", "4e", 0.1541, 0.0468, 0.2659], ["O", "4e", 0.2649, 0.6847, 0.0544], ["O", "4e", 0.3849, 0.2145, 0.0646]], "relaxed_in": "r²SCAN", "starting_structure": "a calculated one from the Materials Project"}, "ground_state": {"method": "r²SCAN", "program": "our DFT code", "energy_above_hull_meV_per_atom": 0, "magnetic_order_without_4f_moments": "none"}, "notes_on_the_results": {"notes": ["The field's k-mesh was a little too coarse. So HSE06's response is corrected by two thirds of the change that r²SCAN shows from that mesh to a converged one, since HSE06's electronic permittivity changed by about that share in our tests. Uncorrected, the mean electronic permittivity is 3.83.", "The remaining notes are on the crystal's structure and ground state.", "Learned potentials relaxed some other structures of this formula and put them higher, and DFT didn't calculate them, so one may still be lower."]}, "run_times": {"this_property": ["Our DFT code, HSE06 single point (20 atoms, 12 k-points): 38 s on 16 vCPUs (AMD EPYC).", "Our DFT code, HSE06 DFPT permittivity and Born charges with their ground state (20 atoms, 12 k-points): 7.0 min on 16 vCPUs (AMD EPYC).", "Our DFT code, r²SCAN DFPT permittivity and Born charges with their ground state, 2 runs (20 atoms): 25 s (12 k-points) and 2.6 min (36 k-points, 144-point k-mesh for the field's response in a reduced basis) on 16 vCPUs (AMD EPYC).", "Together these used 2.9 vCPU-hours."]}}